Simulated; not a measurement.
{"formula": "Ba2PdF6", "space_group": "Cmce", "property": "spin–orbit splittings at the band edges", "method": {"name": "r²SCAN with spin–orbit coupling", "program": "dft", "known_error": "In our tests on 11 semiconductors with no atom heavier than tellurium, r²SCAN's split-off energies were typically 5% under the measured ones (in Carrier and Wei, arXiv:cond-mat/0403409), while its gaps are usually too narrow, and its spin splittings have had only one test against measurement (Sakano et al., arXiv:1205.3005)."}, "notes": ["The bands, and so the gap, were made self-consistent with spin–orbit coupling, with no atom moved.", "The crystal has an inversion, which with time reversal keeps every level twofold, so no band's spins are split.", "Coordinates of k are in the reciprocal axes of the conventional cell.", "The remaining notes are on the crystal's structure and ground state.", "In our tests on compounds of Rh, Ir, Pd, Pt or Au with oxygen or a halogen, the gap in r²SCAN was typically 30 to 50% narrower than HSE06's, which may itself be too wide."], "values": {"r²SCAN_gap_without_the_coupling_eV": 2.21, "r²SCAN_gap_with_the_coupling_eV": 2.15, "valence_top_at": "zone-boundary point k = (1, 0, 0)", "conduction_bottom_at": "zone-boundary point k = (0.5, 0.5, 0.5)", "valence_spin_splitting_meV": 0, "valence_spin_splitting_coefficient_α_eV_Å": 0, "conduction_spin_splitting_meV": 0, "conduction_spin_splitting_coefficient_α_eV_Å": 0}, "structure": {"cell": {"a": 17.075, "b": 6.201, "c": 6.196}, "sites": [["Ba", "8d", 0.3396, 0, 0], ["Pd", "4a", 0, 0, 0], ["F", "8e", 0.25, 0.2442, 0.25], ["F", "16g", 0.0826, 0.1581, 0.8416]], "relaxed_in": "r²SCAN", "starting_structure": "a measured one from the Crystallography Open Database"}, "ground_state": {"method": "r²SCAN", "program": "dft", "energy_above_hull_meV_per_atom": 0, "magnetic_order": "none"}, "notes_on_the_results": {"notes": ["Without the coupling, neither edge is a threefold level that lies clear of the other bands, so no split-off energy is given."]}, "run_times": {"this_property": ["r²SCAN+SOC single point with band energies (18 atoms, 36 k-points, with a search for the band edges): 8.2 min on 16 vCPUs (AMD EPYC)."]}}